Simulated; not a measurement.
{"material": "amorphous Ga₀.₆Zr₀.₄O₁.₇ on Si", "family": "amorphous insulators on silicon, germanium and other cubic channels", "design": {"channel": "Si", "host": "Ga", "guest": "Zr", "share": 0.4, "nitrogen": 0}, "what": "one cell of amorphous Ga₀.₆Zr₀.₄O₁.₇", "formula": "Ga24Zr16O68", "method": "Quenched from the melt with the learned potential PET-MAD, which also gave the vibrations, and relaxed with its cell in r²SCAN (our DFT code). The gap with vibrations is from one snapshot, so its difference from the gap at rest is noisy. A gap is at Γ. It passes over one filled level for every 20 anions, and up to as many empty ones that are spread over fewer than ten atoms. The optical permittivity is from r²SCAN in VASP.", "check_against_measurements": {"summary": "This method failed its check, against internal photoemission from one group on 12 channels and photoemission from seven groups on silicon. Between channels, a change in the insulator's conduction edge over the channel's valence edge was 0.68 eV off (root mean square), where 0.5 was allowed and predicting no change gives 0.70. A change of insulator was 0.69 eV off for electrons, against 0.64, and 0.87 for holes, against 0.92. Without silica, both were about twice as far off as predicting no change. Against internal photoemission, the conduction edges of insulators other than silica lay 0.5 eV too low on silicon, on average, and 0.5 eV too high on germanium. Barriers for holes were 0.7 eV too high on average, and Al₂O₃'s and HfO₂'s on silicon 0.9 to 2.3 eV too high. Nine of the alloy channels weren't compared, SiGe among them. The channel's gap, which the barrier for electrons subtracts, is unchecked, as are the density, the permittivity and the bonds.", "properties": {}}, "caveats": ["By our own rule, a cell is partly crystallised if its cations' strongest Bragg peak is over half a perfect crystal's. Glassy ones have 0.15 to 0.4 of it, and some lie between.", "The hybrid's gaps of these glasses can miss those of real films by about 2 eV either way. Silica's is 9.9 eV against a measured 8.9 (Afanas'ev and Stesmans, 2000)."], "quench_ps": 13.8, "partly_crystallised": false, "density_g_cm3": 4.818, "optical_permittivity_zz": 3.676, "gap_ev": {"r2scan": 3.516, "hse06": 4.628, "dielectric_dependent_pbe0": 5.587, "dielectric_dependent_pbe0_with_vibrations": 5.335}, "cations": {"Ga": {"anions_around": 4.458, "median_bond_angstrom": 1.888}, "Zr": {"anions_around": 6.125, "median_bond_angstrom": 2.127}}, "largest_force_left_ev_angstrom": 0.05, "structure_from_learned_potential": {"lattice_angstrom": [[11.353, 0.0, 0.0], [0.0, 11.353, 0.0], [0.0, 0.0, 11.353]], "sites_fractional": [["Ga", 0.4658, 0.3627, 0.1774], ["O", 0.41, 0.5021, 0.2587], ["O", 0.8177, 0.3679, 0.0193], ["Ga", 0.3662, 0.7314, 0.9051], ["Zr", 0.8628, 0.1276, 0.5301], ["O", 0.467, 0.0693, 0.2316], ["O", 0.0332, 0.7312, 0.1589], ["Zr", 0.2287, 0.4346, 0.2899], ["O", 0.371, 0.4251, 0.7756], ["O", 0.6333, 0.5251, 0.9236], ["O", 0.1272, 0.4944, 0.7048], ["O", 0.8456, 0.5175, 0.4868], ["O", 0.4142, 0.6811, 0.4071], ["O", 0.5692, 0.2855, 0.2827], ["Zr", 0.9413, 0.8271, 0.5875], ["Ga", 0.9326, 0.6464, 0.0637], ["Zr", 0.6029, 0.6193, 0.0696], ["O", 0.8807, 0.2245, 0.6968], ["Ga", 0.6849, 0.3995, 0.2782], ["Ga", 0.346, 0.3439, 0.9224], ["O", 0.8569, 0.9262, 0.0319], ["Ga", 0.3251, 0.1303, 0.2112], ["Ga", 0.0591, 0.6909, 0.3205], ["Zr", 0.5409, 0.4969, 0.7567], ["O", 0.661, 0.7747, 0.9725], ["O", 0.0215, 0.994, 0.5669], ["O", 0.4243, 0.6631, 0.0504], ["Zr", 0.0628, 0.1427, 0.2452], ["O", 0.5633, 0.8836, 0.6943], ["O", 0.6173, 0.5113, 0.3745], ["O", 0.22, 0.0862, 0.3323], ["O", 0.8375, 0.3719, 0.2765], ["Ga", 0.8264, 0.0917, 0.0467], ["Ga", 0.6249, 0.8212, 0.3444], ["O", 0.5226, 0.507, 0.5761], ["Zr", 0.1751, 0.95, 0.6433], ["O", 0.618, 0.4526, 0.1361], ["O", 0.1264, 0.7774, 0.5702], ["O", 0.9698, 0.652, 0.6597], ["Zr", 0.6577, 0.3367, 0.9619], ["Ga", 0.2714, 0.4492, 0.632], ["O", 0.5533, 0.7403, 0.2222], ["Ga", 0.2225, 0.923, 0.3427], ["Ga", 0.9005, 0.9226, 0.3372], ["Zr", 0.8462, 0.6355, 0.7757], ["Zr", 0.9512, 0.4105, 0.3957], ["O", 0.3509, 0.0561, 0.6665], ["Ga", 0.4118, 0.9299, 0.7418], ["O", 0.7255, 0.177, 0.4432], ["O", 0.2225, 0.5899, 0.1804], ["Zr", 0.6904, 0.5828, 0.5202], ["Ga", 0.7572, 0.8263, 0.1014], ["Ga", 0.4526, 0.5184, 0.4253], ["O", 0.4876, 0.6684, 0.8109], ["Ga", 0.5836, 0.8029, 0.8352], ["O", 0.479, 0.3199, 0.018], ["O", 0.2869, 0.1982, 0.8924], ["O", 0.6099, 0.3409, 0.7964], ["O", 0.2087, 0.7457, 0.351], ["O", 0.7471, 0.0462, 0.6602], ["O", 0.2804, 0.861, 0.1822], ["O", 0.8, 0.7982, 0.7011], ["O", 0.0439, 0.8485, 0.7537], ["O", 0.95, 0.7754, 0.4031], ["O", 0.3264, 0.2929, 0.23], ["O", 0.2881, 0.6214, 0.6194], ["O", 0.2508, 0.4133, 0.0262], ["O", 0.0761, 0.5344, 0.3561], ["O", 0.1972, 0.1167, 0.1067], ["O", 0.1434, 0.0753, 0.7703], ["Zr", 0.1081, 0.1212, 0.9462], ["O", 0.0482, 0.2843, 0.8769], ["O", 0.8229, 0.9385, 0.4893], ["Zr", 0.1452, 0.6771, 0.7223], ["Zr", 0.6222, 0.1099, 0.306], ["O", 0.1039, 0.9292, 0.9806], ["O", 0.7591, 0.8758, 0.2568], ["O", 0.7294, 0.1592, 0.9281], ["O", 0.2818, 0.8266, 0.7368], ["O", 0.9768, 0.1479, 0.0845], ["O", 0.0912, 0.3144, 0.2906], ["O", 0.6718, 0.7528, 0.4855], ["O", 0.3043, 0.4419, 0.4598], ["O", 0.9814, 0.2923, 0.5218], ["O", 0.0622, 0.939, 0.2583], ["O", 0.2157, 0.6662, 0.907], ["Ga", 0.8067, 0.1176, 0.792], ["Ga", 0.9653, 0.8897, 0.8965], ["O", 0.6986, 0.5758, 0.6992], ["O", 0.9144, 0.4636, 0.798], ["O", 0.202, 0.2932, 0.6494], ["O", 0.9248, 0.7221, 0.9183], ["Ga", 0.27, 0.1769, 0.7347], ["O", 0.0237, 0.5174, 0.0303], ["Ga", 0.1862, 0.5547, 0.0239], ["Ga", 0.9514, 0.3957, 0.9461], ["Zr", 0.0208, 0.3401, 0.6996], ["Ga", 0.2868, 0.7371, 0.5019], ["O", 0.5929, 0.96, 0.4257], ["O", 0.7839, 0.6614, 0.1248], ["O", 0.9341, 0.0503, 0.8703], ["O", 0.2908, 0.9048, 0.4915], ["Ga", 0.125, 0.8674, 0.1241], ["O", 0.9323, 0.0887, 0.3527], ["O", 0.4432, 0.88, 0.896], ["Zr", 0.3641, 0.7003, 0.227], ["Ga", 0.6751, 0.9186, 0.5726], ["O", 0.726, 0.1058, 0.1712]]}, "structure_after_r2scan": {"lattice_angstrom": [[11.454, 0.132, 0.003], [0.132, 11.331, 0.028], [0.003, 0.028, 11.211]], "sites_fractional": [["Ga", 0.4664, 0.3596, 0.1772], ["O", 0.4114, 0.5001, 0.2582], ["O", 0.8181, 0.3683, 0.017], ["Ga", 0.3607, 0.7362, 0.9028], ["Zr", 0.8608, 0.1301, 0.5284], ["O", 0.4703, 0.0698, 0.229], ["O", 0.0338, 0.7313, 0.1575], ["Zr", 0.2308, 0.4326, 0.291], ["O", 0.3734, 0.4216, 0.7735], ["O", 0.6295, 0.5271, 0.9252], ["O", 0.1249, 0.4946, 0.7065], ["O", 0.8483, 0.5119, 0.4935], ["O", 0.4145, 0.6781, 0.4082], ["O", 0.5668, 0.2844, 0.2879], ["Zr", 0.9441, 0.8299, 0.5848], ["Ga", 0.933, 0.6473, 0.0641], ["Zr", 0.6046, 0.6173, 0.0744], ["O", 0.8794, 0.2279, 0.6963], ["Ga", 0.6852, 0.3913, 0.281], ["Ga", 0.3471, 0.3397, 0.9212], ["O", 0.857, 0.9255, 0.0341], ["Ga", 0.3263, 0.1279, 0.2109], ["Ga", 0.0619, 0.69, 0.3204], ["Zr", 0.5401, 0.4993, 0.757], ["O", 0.6618, 0.7727, 0.9721], ["O", 0.0237, 0.9942, 0.5629], ["O", 0.4259, 0.6652, 0.0502], ["Zr", 0.0646, 0.1431, 0.2467], ["O", 0.5629, 0.8857, 0.6969], ["O", 0.6201, 0.5099, 0.3728], ["O", 0.2219, 0.084, 0.333], ["O", 0.8381, 0.3736, 0.2739], ["Ga", 0.8288, 0.0931, 0.0482], ["Ga", 0.6249, 0.8228, 0.3454], ["O", 0.5267, 0.5056, 0.5756], ["Zr", 0.1743, 0.9489, 0.6438], ["O", 0.6189, 0.447, 0.1362], ["O", 0.1281, 0.7762, 0.5716], ["O", 0.9692, 0.6558, 0.6598], ["Zr", 0.6589, 0.3365, 0.9624], ["Ga", 0.27, 0.4479, 0.634], ["O", 0.5534, 0.7415, 0.2238], ["Ga", 0.2213, 0.9209, 0.3434], ["Ga", 0.8989, 0.9247, 0.334], ["Zr", 0.8438, 0.6393, 0.7734], ["Zr", 0.9524, 0.41, 0.3919], ["O", 0.3452, 0.0545, 0.6622], ["Ga", 0.4105, 0.9308, 0.7407], ["O", 0.7258, 0.1843, 0.4409], ["O", 0.2245, 0.5887, 0.1803], ["Zr", 0.6925, 0.5804, 0.5188], ["Ga", 0.7553, 0.826, 0.0993], ["Ga", 0.4556, 0.5149, 0.4252], ["O", 0.4822, 0.671, 0.8094], ["Ga", 0.5774, 0.8019, 0.8388], ["O", 0.4801, 0.3175, 0.0163], ["O", 0.2863, 0.1957, 0.891], ["O", 0.6156, 0.3436, 0.7941], ["O", 0.2089, 0.7428, 0.3517], ["O", 0.7486, 0.0486, 0.6603], ["O", 0.28, 0.86, 0.1817], ["O", 0.7971, 0.8037, 0.6921], ["O", 0.0425, 0.85, 0.7541], ["O", 0.9515, 0.776, 0.4011], ["O", 0.3282, 0.2908, 0.2305], ["O", 0.2869, 0.6193, 0.6245], ["O", 0.2495, 0.4104, 0.0238], ["O", 0.0755, 0.5333, 0.3555], ["O", 0.1977, 0.1167, 0.1067], ["O", 0.1401, 0.0778, 0.768], ["Zr", 0.1081, 0.1215, 0.9464], ["O", 0.0475, 0.2854, 0.8754], ["O", 0.8244, 0.9416, 0.487], ["Zr", 0.142, 0.6754, 0.7255], ["Zr", 0.6222, 0.1081, 0.308], ["O", 0.1029, 0.9297, 0.98], ["O", 0.7573, 0.8764, 0.2557], ["O", 0.7279, 0.1601, 0.9302], ["O", 0.2817, 0.8267, 0.7437], ["O", 0.9775, 0.1487, 0.0856], ["O", 0.095, 0.3142, 0.291], ["O", 0.6754, 0.7509, 0.4844], ["O", 0.3064, 0.4422, 0.4613], ["O", 0.982, 0.2897, 0.5188], ["O", 0.0639, 0.939, 0.259], ["O", 0.2134, 0.6669, 0.9087], ["Ga", 0.8055, 0.122, 0.792], ["Ga", 0.9647, 0.8919, 0.8977], ["O", 0.6951, 0.583, 0.7006], ["O", 0.9119, 0.4678, 0.7969], ["O", 0.1983, 0.2947, 0.6462], ["O", 0.9234, 0.7232, 0.9165], ["Ga", 0.2658, 0.1767, 0.7319], ["O", 0.0241, 0.5169, 0.0307], ["Ga", 0.1851, 0.5529, 0.0243], ["Ga", 0.9509, 0.3975, 0.9458], ["Zr", 0.0176, 0.3418, 0.6967], ["Ga", 0.2871, 0.7327, 0.5038], ["O", 0.5964, 0.9612, 0.4299], ["O", 0.7847, 0.6602, 0.1249], ["O", 0.9328, 0.0539, 0.8728], ["O", 0.2903, 0.9004, 0.4928], ["Ga", 0.1256, 0.8656, 0.1239], ["O", 0.9309, 0.0903, 0.3491], ["O", 0.4402, 0.8832, 0.8987], ["Zr", 0.3651, 0.6988, 0.2264], ["Ga", 0.6824, 0.913, 0.5803], ["O", 0.7285, 0.111, 0.1735]]}, "run_times": ["r²SCAN and HSE06 on the channel's crystal in our DFT code (8 atoms): 26 s on 16 vCPUs (Intel Xeon).", "melt, quench and vibrations of the glass with PET-MAD, 6 runs (108 atoms): 845 to 2,530 s each on 4 vCPUs (AMD EPYC, Intel Xeon).", "r²SCAN relaxation of the glass in our DFT code, 6 runs (108 atoms): 100 to 278 s each on 16 vCPUs (AMD EPYC, Intel Xeon).", "levels of the glass in our DFT code, once with HSE06 and twice with dielectric-dependent PBE0, 6 runs (108 atoms): 224 to 487 s each on 16 vCPUs (AMD EPYC, Intel Xeon).", "melt and quench of the insulator on the channel with PET-MAD, 10 runs (231 atoms): 720 to 1,363 s each on 16 vCPUs (AMD EPYC, Intel Xeon).", "r²SCAN relaxation of the stack in our DFT code, 10 runs (231 atoms): 115 to 566 s each on 16 vCPUs (AMD EPYC, Intel Xeon)."]}